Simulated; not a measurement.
{"formula": "Bi2MgRhO6", "space_group": "P2_1/c", "property": "Bader charges", "method": {"name": "r²SCAN, with Bader's analysis of the density", "program": "our DFT code", "known_error": "In our tests on over 100 crystals, our DFT code's and VASP's mean charges of an element differed by 0.01 e in the median, and by about 0.3 e at most, in perchlorates, where our DFT code's match a calculation with all the electrons."}, "notes": ["A Bader charge is not an oxidation state: in a salt it's usually smaller, and in an alloy it also counts how the atoms share the space.", "Our own script averages the atoms' charges, and gives any maximum of the density on a bond between two like atoms of a non-metal or metalloid to those atoms.", "Electrons between the atoms, as in an electride, count as an atom's unless the density has a maximum there.", "The values leave out spin–orbit coupling.", "The remaining notes are on the crystal's structure and ground state.", "Without a U, r²SCAN can turn an insulating oxide or halide with moments into a metal.", "The magnetic orders were compared without spin–orbit coupling, which is strong on Rh, and can change which is lowest.", "r²SCAN can give a metal moments that are too large, or that the real one lacks, and can choose the wrong order."], "structure": {"cell": {"a": 5.443, "b": 5.738, "c": 9.454, "beta": 124.16}, "sites": [["Bi", "4e", 0.2392, 0.0623, 0.7329], ["Mg", "2a", 0, 0, 0], ["Rh", "2d", 0.5, 0, 0.5], ["O", "4e", 0.1548, 0.0378, 0.2555], ["O", "4e", 0.2117, 0.6815, 0.0295], ["O", "4e", 0.3609, 0.2177, 0.059]], "relaxed_in": "r²SCAN", "starting_structure": "a calculated one from the Alexandria database"}, "values": {"mean_charges_e": {"Bi": 1.97, "Mg": 1.76, "Rh": 1.53, "O": -1.21}, "mean_basin_volumes_Å3": {"Bi": 16.7, "Mg": 4.6, "Rh": 10.8, "O": 12.2}}, "ground_state": {"method": "r²SCAN", "program": "our DFT code", "energy_above_hull_meV_per_atom": 40, "magnetic_order": "ferromagnetic"}, "run_times": {"this_property": ["Our DFT code, r²SCAN single point with Bader charges (20 atoms, 480 k-points, spin-polarised): 91 s on 16 vCPUs (AMD EPYC)."]}}